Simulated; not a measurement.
{"material": "amorphous SiO₂/largely crystalline HfO₂ with an oxide layer of 50% Gd and 50% Sm, at 3.6×10¹⁴ cations/cm²", "family": "thinner and thicker dipole layers between amorphous silica and largely crystalline hafnia", "design": {"dopant": "Sm", "codopant": "Gd", "share": 50, "cations": 4}, "added_cations_1e14_per_cm2": {"Gd": 1.81, "Sm": 1.81}, "method": "Learned potentials made this structure. NEP89 quenched the two films, and PET-MAD relaxed them, and then, with every mass set to 25 u, melted the middle of the stack at 5000 K, held it at 3200 K for 4.5 ps, cooled it to 1400 K in 9 ps and then to 100 K, and relaxed it. r²SCAN in VASP at 420 eV (PAW, Γ point, dipole correction) then relaxed it for up to 12 steps, towards 0.12 eV/Å. Atoms tagged 0 stayed where the potentials put them, and those tagged 2 moved as one body. A threshold shift is the vacuum step of a blank, which is the same stack with a layer of HfO₂, less this stack's. The learned potential is poor for open 4f shells, so it melted Y in place of Gd, and only the DFT relaxation tells the two apart. There Gd is trivalent, with its 4f electrons held in the core, so their levels are left out of the gap. The learned potential is poor for open 4f shells, so it melted Y in place of Sm, and only the DFT relaxation tells the two apart. There Sm is trivalent, with its 4f electrons held in the core, so their levels are left out of the gap. Our DFT code has no PAW file of Eu, Gd or Yb with 4f in the core, so VASP calculated these cells. The undoped ones are our DFT code's. The blank's layer has as many cations as this one. What HSE06 adds to the blank is taken from a blank with eight. No cell was tested for whether bonds still join the silica to the hafnia.", "check_against_measurements": "At this dose the method failed its check. With La, Al and Y, mean shifts from the blank were 0.165 V off, where predicting no shift gives 0.166, though the three came out in the measured order. From the stack with no layer, which wasn't the check's zero, they were 0.05 V off. The measured values were interpolated or scaled from other doses, and the other elements and quantities are unchecked at this one. Measured with Gd alone, in other stacks: about −0.35 V from a cap of unknown dose, though +0.11 V without the gate's silicon overlayer (Caraveo-Frescas et al., Applied Physics Letters, 2012). No measured shift was compared for Sm.", "limits": "There is no silicon channel, gate metal or fixed charge, and the layer was put at the interface by hand. The potentials have no explicit long-range electrostatics. PET-MAD's energies favour large dipoles more than r²SCAN's do, so it probably exaggerates differences between layers. The slab's free faces can set its gap. The melt's height is fixed by an assumed volume for each oxide, which the added thickness mostly repeats.", "note": "This is one small glass. Its step scatters from glass to glass by 0.6 to 1.2 V, depending on the layer, so only the mean of many is a prediction. A state's shares are of its weight inside VASP's PAW spheres, and another division would give other shares.", "caution": "Some of these results are doubtful; see the notes after them.", "zero_of_the_shifts": "The blank only adds HfO₂ to HfO₂, which should shift nothing, yet its vacuum step lies 0.21 ± 0.05 V from that of the stack with no layer, for an unknown cause. So the zero of these shifts is unsure by about that much, and those from the blank were mostly more negative than the measured ones.", "threshold_shift_of_all_cells_V": {"mean": -0.301, "standard_error": 0.076, "cells": 128, "mean_from_the_stack_with_no_layer": -0.088}, "r2SCAN": {"vacuum_step_hafnia_less_silica_eV": -1.497, "slab_gap_eV": 4.264, "highest_filled_state_shares": {"O": 0.91, "Si": 0.0, "Hf": 0.09, "Gd": 0.0, "Sm": 0.0}, "lowest_empty_state_shares": {"O": 0.15, "Si": 0.0, "Hf": 0.85, "Gd": 0.0, "Sm": 0.0}, "threshold_shift_V": 0.069, "largest_force_left_eV_per_angstrom": 0.256, "dopants": {"Gd": {"effective_coordination_number": 4.31, "oxygen_bond_angstrom": 2.244, "share_of_its_oxygens_on_Si": 0.75, "share_of_its_oxygens_on_Hf": 0.25}, "Sm": {"effective_coordination_number": 5.27, "oxygen_bond_angstrom": 2.343, "share_of_its_oxygens_on_Si": 0.69, "share_of_its_oxygens_on_Hf": 0.54}}, "Si_O_Si_bridges": 39, "oxygens_on_one_Si": 18, "O_O_bonds": 0}, "structure_from_the_learned_potentials": {"cell_angstrom": [10.5, 10.5, 28.0], "elements": "O O O O O Si Si O O O O O O O Si O O Si O O O Si Si Si Si O O Si O O O Si O Si O O O O O O O Si O O O Si O Si O O Si Si O O Si O Si O O Si Si O O O Si O Si O O Si O Si O O O O Hf Hf O Hf Hf O O O O O O O O Hf O O Hf Hf O Hf O Hf Hf O O O Hf O Hf Hf O Hf O Hf O O O O Hf O Hf Hf O Hf O Hf O Hf O O O O O O O O O O O O O O O Hf Hf Hf O O O O O O Gd O Sm O Sm Gd", "tags": "0001000011000001111000010111010011111001001001101011111011010011100111102112122122111112222121222111112112221121221212221112111222121122212121121111111111", "positions_angstrom": [[8.595, 2.858, 5.322], [7.49, 2.323, 7.632], [4.572, 2.184, 7.917], [1.229, 6.052, 14.871], [8.938, 7.068, 8.574], [7.246, 3.088, 6.223], [4.482, 1.883, 6.327], [7.182, 4.684, 6.506], [6.002, 3.443, 9.843], [5.108, 8.932, 9.914], [0.291, 10.341, 7.987], [3.583, 8.041, 5.87], [9.866, 8.601, 6.28], [5.073, 6.066, 6.434], [10.054, 2.414, 5.924], [7.426, 3.114, 12.026], [2.086, 5.754, 12.395], [4.472, 3.122, 9.348], [3.646, 2.274, 10.436], [5.875, 2.416, 5.643], [7.478, 7.368, 6.472], [3.532, 6.531, 6.474], [8.811, 2.454, 8.554], [4.796, 7.257, 13.616], [6.568, 6.095, 7.009], [8.645, 3.632, 9.607], [3.089, 10.328, 10.646], [6.079, 8.579, 11.167], [2.935, 6.519, 7.995], [3.72, 4.584, 9.479], [10.207, 0.818, 5.586], [3.209, 9.513, 6.458], [0.211, 2.411, 15.292], [8.851, 7.308, 15.461], [9.54, 8.072, 14.239], [2.532, 3.809, 14.105], [8.961, 1.136, 9.465], [2.65, 5.409, 5.661], [6.499, 6.269, 8.63], [6.856, 9.741, 12.008], [4.184, 0.282, 6.082], [2.167, 3.931, 6.202], [2.769, 7.806, 10.445], [8.343, 9.506, 8.099], [10.048, 2.59, 7.534], [7.728, 6.63, 9.613], [4.691, 1.182, 12.55], [9.527, 10.202, 8.996], [7.671, 5.496, 10.769], [0.786, 3.398, 5.498], [1.424, 4.874, 13.643], [3.385, 1.148, 11.574], [9.946, 9.407, 10.297], [5.314, 7.485, 12.084], [1.695, 6.868, 11.246], [2.064, 4.099, 7.836], [3.478, 9.092, 9.692], [1.817, 8.032, 16.364], [1.741, 9.798, 5.862], [7.381, 3.885, 10.619], [8.673, 8.107, 7.304], [3.147, 9.31, 8.06], [0.738, 7.836, 12.193], [5.211, 7.961, 16.925], [6.181, 8.764, 15.879], [3.262, 2.797, 5.797], [2.335, 5.307, 8.907], [7.478, 7.936, 10.558], [5.84, 8.258, 14.41], [6.387, 1.437, 16.296], [7.593, 8.025, 16.32], [0.245, 10.005, 6.396], [4.009, 2.734, 22.611], [4.911, 4.712, 16.898], [10.432, 4.298, 13.444], [1.568, 2.733, 22.672], [8.877, 0.764, 18.562], [2.717, 4.482, 22.246], [9.217, 7.982, 20.657], [1.232, 9.896, 17.073], [0.129, 6.232, 21.147], [9.258, 9.737, 22.608], [5.219, 6.206, 18.979], [9.881, 7.384, 16.753], [4.922, 5.754, 14.173], [5.059, 9.842, 19.038], [10.251, 4.499, 16.881], [9.257, 2.737, 22.61], [6.816, 2.734, 22.664], [2.716, 0.982, 22.245], [6.497, 0.985, 20.846], [7.863, 6.38, 18.71], [7.963, 4.484, 22.239], [1.218, 6.132, 17.074], [1.568, 9.731, 22.67], [0.13, 2.734, 21.141], [9.22, 0.991, 20.654], [0.994, 2.665, 17.254], [9.035, 8.022, 18.589], [2.016, 1.318, 12.464], [2.732, 6.406, 18.401], [1.084, 9.989, 14.812], [2.716, 7.981, 22.247], [2.275, 4.332, 16.947], [1.428, 8.017, 14.239], [5.379, 6.235, 21.137], [6.493, 4.485, 20.848], [7.964, 7.983, 22.239], [2.307, 1.084, 16.892], [3.859, 1.127, 18.466], [3.969, 0.985, 20.66], [10.251, 0.81, 17.164], [6.817, 6.235, 22.663], [4.01, 9.737, 22.617], [3.981, 8.126, 18.586], [3.968, 7.988, 20.66], [3.711, 4.401, 18.532], [7.966, 0.985, 22.237], [1.245, 0.983, 20.856], [0.132, 9.732, 21.141], [10.489, 6.191, 18.935], [9.084, 4.641, 18.542], [9.322, 0.562, 13.094], [5.379, 2.734, 21.138], [7.49, 1.61, 17.453], [1.261, 5.852, 9.985], [10.086, 2.776, 18.893], [1.243, 4.485, 20.86], [1.57, 6.232, 22.678], [4.012, 6.235, 22.614], [10.496, 9.516, 18.895], [6.818, 9.735, 22.665], [4.849, 1.728, 16.69], [8.192, 5.882, 15.192], [9.214, 4.49, 20.655], [3.966, 4.488, 20.657], [9.258, 6.234, 22.619], [5.0, 2.784, 19.073], [1.245, 7.979, 20.858], [0.574, 1.156, 13.799], [5.378, 9.735, 21.142], [6.421, 5.957, 17.32], [7.883, 9.573, 18.586], [6.495, 7.985, 20.848], [2.475, 2.688, 18.797], [6.747, 2.354, 14.955], [6.397, 10.348, 15.802], [2.676, 9.641, 18.436], [6.812, 1.262, 12.888], [7.585, 4.326, 17.289], [8.976, 3.872, 15.014], [3.314, 7.93, 13.785], [9.108, 9.029, 12.14], [4.428, 3.823, 14.968]]}, "structure_after_r2SCAN": {"cell_angstrom": [10.5, 10.5, 28.0], "elements": "O O O O O Si Si O O O O O O O Si O O Si O O O Si Si Si Si O O Si O O O Si O Si O O O O O O O Si O O O Si O Si O O Si Si O O Si O Si O O Si Si O O O Si O Si O O Si O Si O O O O Hf Hf O Hf Hf O O O O O O O O Hf O O Hf Hf O Hf O Hf Hf O O O Hf O Hf Hf O Hf O Hf O O O O Hf O Hf Hf O Hf O Hf O Hf O O O O O O O O O O O O O O O Hf Hf Hf O O O O O O Gd O Sm O Sm Gd", "tags": "0001000011000001111000010111010011111001001001101011111011010011100111102112122122111112222121222111112112221121221212221112111222121122212121121111111111", "positions_angstrom": [[8.595, 2.858, 5.322], [7.49, 2.323, 7.632], [4.572, 2.184, 7.917], [1.261, 5.955, 14.618], [8.938, 7.068, 8.574], [7.246, 3.088, 6.223], [4.482, 1.883, 6.327], [7.182, 4.684, 6.506], [5.976, 3.375, 9.98], [5.148, 8.853, 9.653], [0.291, 10.341, 7.987], [3.583, 8.041, 5.87], [9.866, 8.601, 6.28], [5.073, 6.066, 6.434], [10.054, 2.414, 5.924], [7.55, 3.213, 12.098], [2.151, 5.838, 12.241], [4.456, 3.116, 9.347], [3.525, 2.252, 10.331], [5.875, 2.416, 5.643], [7.478, 7.368, 6.472], [3.532, 6.531, 6.474], [8.811, 2.454, 8.554], [4.863, 7.078, 13.331], [6.568, 6.095, 7.009], [8.615, 3.641, 9.596], [3.35, 10.276, 10.73], [6.009, 8.523, 10.969], [2.935, 6.519, 7.995], [3.728, 4.594, 9.49], [10.207, 0.818, 5.586], [3.209, 9.513, 6.458], [0.08, 2.434, 14.852], [8.794, 7.296, 15.209], [9.585, 7.73, 13.903], [2.384, 3.682, 13.697], [8.952, 1.137, 9.471], [2.65, 5.409, 5.661], [6.499, 6.269, 8.63], [6.62, 9.738, 11.836], [4.184, 0.282, 6.082], [2.167, 3.931, 6.202], [2.785, 7.826, 10.326], [8.343, 9.506, 8.099], [10.048, 2.59, 7.534], [7.738, 6.613, 9.59], [4.505, 1.527, 12.62], [9.527, 10.202, 8.996], [7.682, 5.517, 10.777], [0.786, 3.398, 5.498], [1.369, 4.857, 13.34], [3.308, 1.198, 11.535], [9.998, 9.395, 10.261], [5.249, 7.348, 11.77], [1.695, 6.92, 11.093], [2.064, 4.099, 7.836], [3.531, 9.097, 9.634], [1.857, 7.937, 16.08], [1.741, 9.798, 5.862], [7.395, 3.91, 10.65], [8.673, 8.107, 7.304], [3.147, 9.31, 8.06], [0.774, 7.887, 12.018], [5.297, 7.85, 16.488], [6.237, 8.708, 15.46], [3.262, 2.797, 5.797], [2.335, 5.307, 8.907], [7.471, 7.946, 10.473], [6.062, 7.971, 14.048], [6.238, 1.322, 15.912], [7.792, 8.406, 15.914], [0.245, 10.005, 6.396], [3.942, 2.623, 22.114], [4.758, 4.506, 16.404], [10.347, 4.478, 13.011], [1.5, 2.622, 22.175], [8.812, 0.664, 18.1], [2.649, 4.371, 21.749], [9.149, 7.871, 20.16], [1.125, 9.785, 16.697], [0.061, 6.121, 20.65], [9.19, 9.626, 22.11], [5.15, 6.057, 18.483], [9.9, 7.346, 16.416], [4.952, 5.544, 13.787], [4.985, 9.706, 18.552], [10.111, 4.459, 16.442], [9.189, 2.626, 22.113], [6.748, 2.623, 22.168], [2.648, 0.871, 21.748], [6.429, 0.874, 20.349], [7.786, 6.297, 18.093], [7.895, 4.373, 21.742], [1.137, 6.041, 16.758], [1.5, 9.62, 22.173], [0.063, 2.623, 20.644], [9.152, 0.88, 20.157], [0.878, 2.591, 16.813], [8.886, 7.961, 18.156], [1.847, 1.226, 12.245], [2.678, 6.286, 18.027], [0.98, 9.809, 14.478], [2.648, 7.87, 21.75], [2.11, 4.237, 16.604], [1.54, 7.876, 13.986], [5.311, 6.124, 20.64], [6.425, 4.374, 20.351], [7.896, 7.872, 21.742], [2.146, 0.991, 16.438], [3.722, 1.012, 18.018], [3.901, 0.874, 20.163], [10.114, 0.681, 16.629], [6.749, 6.124, 22.166], [3.942, 9.626, 22.12], [3.922, 8.021, 18.08], [3.9, 7.877, 20.163], [3.62, 4.277, 18.07], [7.898, 0.874, 21.74], [1.177, 0.872, 20.359], [0.064, 9.621, 20.644], [10.392, 6.081, 18.523], [8.967, 4.544, 18.075], [9.137, 0.536, 12.947], [5.311, 2.623, 20.641], [7.329, 1.391, 17.066], [1.205, 5.874, 9.899], [9.99, 2.658, 18.41], [1.175, 4.374, 20.363], [1.502, 6.121, 22.181], [3.944, 6.124, 22.117], [10.399, 9.453, 18.435], [6.75, 9.624, 22.168], [4.688, 1.582, 16.256], [7.89, 5.95, 15.148], [9.146, 4.379, 20.158], [3.898, 4.377, 20.16], [9.19, 6.122, 22.122], [4.9, 2.663, 18.599], [1.177, 7.868, 20.361], [0.44, 1.006, 13.581], [5.31, 9.624, 20.645], [6.301, 5.688, 16.8], [7.794, 9.521, 18.335], [6.427, 7.874, 20.351], [2.372, 2.554, 18.349], [6.642, 2.321, 14.657], [6.193, 10.306, 15.208], [2.618, 9.573, 18.006], [6.733, 1.232, 12.695], [7.425, 4.076, 16.948], [8.775, 3.874, 14.431], [3.454, 7.846, 13.644], [8.998, 8.913, 12.059], [4.36, 3.521, 14.413]]}, "notes_on_the_results": {"known_limit": "Where our DFT code holds a lanthanide's 4f shell in the core, it uses pslibrary's PAW files with an added f projector. That projector was set by agreement with VASP, so a repeat in VASP isn't wholly independent. "}, "run_times": ["melt and quench of 2 cells with the learned potential PET-MAD, 64 runs (154 atoms): 2,703 to 4,880 s each on 4 vCPUs (AMD EPYC).", "r²SCAN relaxation in VASP, 128 runs (154 atoms): 825 to 3,685 s each on 16 vCPUs (AMD EPYC, Intel Xeon).", "HSE06 single point in VASP, 4 runs (154 atoms): 1,452 to 1,565 s each on 16 vCPUs (AMD EPYC)."]}